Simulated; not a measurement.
{"formula": "MgBeSn2As4", "space_group": "I-4", "property": "point defect", "of": {"defect": "interstitial H"}, "method": {"name": "r²SCAN+rVV10 supercell at one k-point, searched from several starting structures in PBEsol, corrected for its size, and set against HSE06's band edges", "program": "VASP 6.6.1, with our DFT code for the band edges and the permittivity, and pydefect 0.10.1 for the correction", "known_error": "Hydrogen's levels were 0.07 eV from measured ones on average in eight semiconductors; formation energies were 0.5 eV off for Schottky and Frenkel pairs, nearly all in halides, and a like calculation of neutral oxygen vacancies was 0.8 eV off."}, "notes": ["Charges from +1 to −1 were calculated, in a supercell of 48 atoms whose images lie 10.9 Å apart. There, at one mean-value k-point, away from Γ, VASP relaxed ten defect structures with PBEsol, and then, with r²SCAN+rVV10, the best at each charge that the defect held. A relaxation stops, often at its first step in the second functional, once it is predicted to gain under 4 meV more in the first or 8 meV in the second, and that gain is counted. One that runs out of steps may have up to 50 meV left. The size correction (after Kumagai and Oba) uses a static permittivity of 13.0 to 13.3 by axis.", "H₂ is taken as no richer than at 1000 K and 1 bar, and all else is at 0 K.", "Only its likeliest places were calculated, so a lower one may have been missed. Only the nearest neighbours are listed, so longer bonds may be left out.", "The remaining notes are on the crystal's structure and ground state.", "With spin–orbit coupling a gap in r²SCAN+rVV10 is usually too narrow, so it needn't be nearer the real one than the gap without."], "caution": "The crystal's structure or ground state is in some doubt; see the notes after the results.", "values": {"host_band_gap_eV": 1.27, "stable_charges": [1, -1], "transition_levels": [{"charges": "+1/-1", "above_valence_band_eV": 0.87, "below_conduction_band_eV": 0.4}], "formation_energy_with_fermi_level_at_valence_band_top_eV": {"+1": 1.02, "0": 2.14, "-1": 2.75}, "formation_energy_with_fermi_level_in_mid_gap_eV": 1.65, "growth_for_these_energies": {"favours_the_defect": "most", "chemical_potentials_from_elements_at_0_K_eV": {"H": -0.71}, "in_equilibrium_with": ["H₂ gas at 1000 K and 1 bar"]}, "capture_of_a_carrier": {"charge_before": 0, "captures": "electron", "zero_phonon_line_eV": 0.66, "relaxation_energy_eV": 0.54, "mean_phonon_energy_meV": 51, "huang_rhys_factor": null, "classical_barrier_to_nonradiative_capture_eV": 0.01, "emission_peak_if_radiative_eV": null, "emission_width_at_300_K_eV": null}}, "structure": {"cell": {"a": 5.787, "c": 11.729}, "sites": [["Mg", "2a", 0, 0, 0], ["Be", "2c", 0, 0.5, 0.25], ["Sn", "2b", 0, 0, 0.5], ["Sn", "2d", 0, 0.5, 0.75], ["As", "8g", 0.2217, 0.273, 0.1341]], "relaxed_in": "r²SCAN+rVV10", "starting_structure": "a calculated one from the Open Quantum Materials Database"}, "ground_state": {"method": "r²SCAN+rVV10", "program": "our DFT code", "energy_above_hull_meV_per_atom": 23, "magnetic_order": "none"}, "notes_on_the_results": {"notes": ["Aligned by the mean electrostatic potential, HSE06's valence-band top lies 0.18 eV below r²SCAN+rVV10's, and its conduction-band bottom 0.17 eV above r²SCAN+rVV10's, whose gap is 0.91 eV with the supercell's settings. These values leave out spin–orbit coupling, which narrows the ground state's gap by 0.10 eV. Unless it is said below, a deep level stays put while those edges move, so its depth changes by that edge's shift.", "The level (+1/−1) takes more than one electron at once (negative U), and there the charge 0 lies 0.26 eV higher.", "At a charge of +1, it has 1 As at 1.55 Å and 1 Be at 1.79 Å. At a charge of −1, it has 1 As at 1.54 Å, and one As atom has moved 0.8 Å towards it.", "At a charge of 0 the defect can capture an electron from the conduction-band bottom, which frees 0.66 eV. The atoms then move, by 5.5 amu^½ Å in mass-weighted distance, and give 0.54 eV to phonons, so the emission peaks at 0.11 eV. Of that relaxation, 0.03 eV is the correction for the cell's size, mostly for the ions' polarisation beyond it. The motion and its forces are only those within the cell. By the forces that set off that motion, the phonons' mean energy is 51 meV, and so the Huang–Rhys factor is 11. That makes the band 0.39 eV wide at half its height in the cold, and 0.45 eV at 300 K. The two states' parabolas cross 0.01 eV up, which is the classical barrier to capture without light. Any error in HSE06's gap passes into these energies. This capture is at the level (0/−1), 0.61 eV above the valence-band top and 0.66 eV below the conduction-band bottom. That isn't among the levels above, since the state at a charge of 0 misses being stable by 0.26 eV where it comes nearest. In that state, with one unpaired electron and 33% of the atoms' spin on one Sn, it has 1 As at 1.56 Å. Stiff modes rule the phonons' mean energy, and far softer ones the atoms' motion, so that Huang–Rhys factor can't be trusted. By these energies so much of what the capture frees goes to phonons that it would hardly give light, so its peak and width are only for information. In our tests in GaN, this method's emission peaks were 0.15 to 0.9 eV too low.", "The remaining notes are on the crystal's structure and ground state.", "At its size, the gap in r²SCAN+rVV10 is typically 20 to 40% too narrow, by our tests, and can be under half the real one."]}, "run_times": {"this_property": ["Our DFT code, r²SCAN single point, 2 runs (8 atoms): 7 s (200 k-points) and 8 s (4×4×4 k-mesh) on 4 vCPUs.", "Our DFT code, r²SCAN single point with band energies, 2 runs (8 atoms, 128 k-points): 10 s (bands at 8 k-points) and 16 s (bands at 97 k-points) on 4 vCPUs.", "Our DFT code, HSE06 single point with band energies (8 atoms, 75 k-points, bands at 2 k-points): 49 s on 16 vCPUs (AMD EPYC).", "Our DFT code, r²SCAN single point with band energies (8 atoms, 5×5×5 k-mesh, bands at 4 k-points): 8 s on 4 vCPUs (Intel Xeon 6975P-C).", "Our DFT code, r²SCAN DFPT Γ-point phonons, permittivity and Born charges with their ground state (8 atoms, 128 k-points, 9×9×9 k-mesh for the density and further k-points of its own for the field's response): 9.2 min on 4 vCPUs (Intel Xeon Platinum 8259CL).", "pydefect, finite-size charge corrections, 12 runs: 2 to 3 s each on 4 vCPUs (AMD EPYC), summing to 32 s.", "Its runs, timed or not, include those on the perfect crystal, and any on an element, but not those behind its hull of competing phases."]}}